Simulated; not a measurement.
{"formula": "Fr2Zn2Se3", "space_group": "C2/m", "property": "orbital make-up of the electronic states", "method": {"name": "r²SCAN+rVV10, with Löwdin's projections of the states", "program": "our DFT code", "known_error": "In our tests on 61 crystals, our DFT code and VASP agreed within 0.05 eV on a centre and 1 point on a share nine times in ten, but another choice of orbitals often changes a share by 10 to 60% of itself, and typically moves a centre by 0.1 eV, or by 0.3 for an early metal's d and 0.7 for a metal's p."}, "notes": ["Our DFT code projects the states on free atoms' orbitals, made orthogonal by Löwdin's method, and our own script averages over energy, so counts and shares are approximate.", "A shell's centre is the mean energy of the middle 80% of its filled states, over all its element's atoms, and its marks are the means around their 10% and 90% points. Its count includes its share of the bonds, so a formally empty shell has one too.", "In our tests against measurement (in arXiv:1505.05245 and arXiv:2007.11150), r²SCAN put the d states of Zn and Cd 1.6 to 3.2 eV too high.", "Energies are from the valence-band top, and states are counted down to −17 eV. A shell may have gaps between its marks, so its centre is a mean and needn't be a level. Weight in a distant band can pull a mark far out, and the centre too.", "The shares of the highest filled and the lowest empty state are means over any states that are degenerate with them. Those within 0.3 eV can differ, since a flatter band nearby can outweigh that state.", "These states are calculated without spin–orbit coupling, which would split Se 4p.", "The remaining notes are on the crystal's structure and ground state.", "Nearly all the compounds of Fr from which the hull is built are copies of like elements' compounds, so a missing competing phase is likelier than usual.", "The gap in r²SCAN+rVV10 is typically 20 to 30% too narrow, by our tests."], "caution": "Some of these results are doubtful; see the notes after them.", "structure": {"cell": {"a": 13.786, "b": 4.193, "c": 9.048, "beta": 123.82}, "sites": [["Fr", "4i", 0.4242, 0, 0.6435], ["Zn", "4i", 0.1929, 0, 0.0619], ["Se", "2a", 0, 0, 0], ["Se", "4i", 0.1936, 0, 0.7816]], "relaxed_in": "r²SCAN+rVV10", "starting_structure": "a guess, made by putting other elements into a known structure and scaling its cell"}, "values": {"filled_shells": {"Zn 3d": {"electrons_per_atom": 10.0, "centre_eV": -6.75, "lower_mark_eV": -7.0, "upper_mark_eV": -6.5}, "Se 4p": {"electrons_per_atom": 5.3, "centre_eV": -2.1, "lower_mark_eV": -5.1, "upper_mark_eV": -0.6}}, "shares_within_0.3_eV_of_the_valence_band_top_percent": {"Se 4p": 95, "Zn 3d": 2, "the rest": 4}, "shares_within_0.3_eV_of_the_conduction_band_bottom_percent": {"Se 4p": 11, "the rest": 89}, "shares_of_the_highest_filled_state_percent": {"Se 4p": 96, "Zn 3d": 2, "the rest": 2}, "shares_of_the_lowest_empty_state_percent": {"Se 4p": 5, "the rest": 95}}, "ground_state": {"method": "r²SCAN+rVV10", "program": "our DFT code", "energy_above_hull_meV_per_atom": 64, "magnetic_order": "none"}, "notes_on_the_results": {"notes": ["The rest of the states lies in shells that aren't named, such as most elements' outer s, or in no orbital, as between the atoms. At the conduction-band bottom it is so large that the named shells are a poor description. Most metals' empty p shells aren't projected on, so their neighbours' counts and shares take in part of that weight."]}, "run_times": {"this_property": ["Our DFT code, r²SCAN+rVV10 single point with density of states (7 atoms, 7×7×7 k-mesh, 15×15×15 k-mesh for the density of states): 39 s on 16 vCPUs (AMD EPYC)."]}}